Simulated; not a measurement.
{"formula": "Ca2Rh6B", "space_group": "Fm-3m", "property": "relaxed structure and formation energy", "method": {"name": "r²SCAN", "program": "dft", "known_error": "On alloys and other crystals with few anions or none in our tests, it missed measured formation enthalpies by 0.05 eV per atom and volumes by 1.5% on average. Its competing phases and elements may have used any of our builds. Put on one zero, their energies agreed within 0.13 meV per atom in nine of ten, but about one magnetic run in fifty ended in another state."}, "notes": ["A learned potential took the relaxation's first steps, and DFT finished it. No distortion of lower symmetry was looked for, except any that an order of spins or orbitals brings, so the crystal may be unstable against one.", "The hull is built from a list of measured and predicted phases of these elements, in the same method. Most of those were relaxed by a learned potential and then loosely by DFT, which in a few left the potential's cell as it was.", "In our tests the cohesive energies of 22 transition metals missed by 0.4 eV per atom on average, and a compound carries its elements' errors in proportion.", "The states at the Fermi level are averaged over about 0.1 eV.", "The formation energy is relative to fcc Ca, fcc Rh and α-rhombohedral B.", "Our list of phases has no other structure of this formula, so none was compared."], "values": {"formation_energy_eV_per_atom": -0.366, "energy_above_hull_meV_per_atom": 87, "cohesive_energy_eV_per_atom": 5.14, "band_gap_eV": 0.0, "states_at_fermi_level_per_eV_per_atom": 0.64, "unenhanced_sommerfeld_coefficient_mJ_per_K2_per_mol_of_atoms": 1.51, "density_g_per_cm3": 8.73, "volume_Å3_per_atom": 14.97, "magnetic_order": "none", "dimensions_of_bonding": 3, "is_polar": false, "nearest_neighbours_Å": {"Rh–B": 2.11, "Ca–Rh": 2.88}, "neighbours": {"Ca": "12 Rh at 2.88 Å [cuboctahedron]", "Rh": "1 B at 2.11 Å, 8 Rh (4 at 2.78 and 4 at 2.98 Å) and 4 Ca at 2.88 Å", "B": "6 Rh at 2.11 Å [BRh₆ octahedron]"}, "lowest_mixture_of_other_formulas": [{"formula": "CaRh2", "space_group": "P6_3/mmc", "share_of_atoms": 0.5, "formation_energy_eV_per_atom": -0.448, "structure_is_by_analogy": true}, {"formula": "CaRh3B2", "space_group": "P6/mmm", "share_of_atoms": 0.333, "formation_energy_eV_per_atom": -0.687, "structure_is_from": "the Materials Project"}, {"formula": "Rh", "share_of_atoms": 0.167}], "energy_above_that_mixture_meV_per_atom": 87}, "structure": {"cell": {"a": 8.137}, "sites": [["Ca", "8c", 0.25, 0.25, 0.25], ["Rh", "24e", 0.2588, 0, 0], ["B", "4a", 0, 0, 0]], "relaxed_in": "r²SCAN", "before_relaxation": {"source": "a calculated one from the Alexandria database", "space_group": "Fm-3m", "cell": {"a": 8.215}, "sites": [["Ca", "8c", 0.25, 0.25, 0.25], ["Rh", "24e", 0.2589, 0, 0], ["B", "4a", 0, 0, 0]]}}, "notes_on_the_results": {"notes": ["No lower state came from starting with parallel spins."]}, "run_times": {"relaxation_and_ground_state": ["The learned potential PET-MAD, first guess at the structure, which DFT may not use (9 atoms): 7 s on 4 vCPUs (AMD EPYC).", "r²SCAN single point, 5 runs (9 atoms): from 4 s (6×6×6 k-mesh, light settings) to 8 s (4×4×4 k-mesh, spin-polarised) on 4 vCPUs (Intel Xeon), summing to 32 s.", "r²SCAN relaxation (9 atoms, 7×7×7 k-mesh, 4 steps): 8 s on 4 vCPUs (Intel Xeon).", "r²SCAN single point with band energies (9 atoms, 7×7×7 k-mesh, bands at 72 k-points): 10 s on 4 vCPUs (Intel Xeon).", "Together these used 3.8 vCPU-minutes."]}}